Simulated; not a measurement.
{"formula": "Sr2LaSi4", "space_group": "Immm", "property": "optical response and colour of a metal", "method": {"name": "r²SCAN", "program": "dft", "known_error": "In our tests on 21 metals, its reflectance near 633 nm missed the measured one by 4 percentage points in the median, but by 19 to 28 in copper, TiN and AuAl₂, and in an earlier test by 38 in VN."}, "notes": ["The spectrum is that of independent particles, without local fields or spin–orbit coupling. The free electrons' damping isn't calculated, but taken as 0.1 eV. The transitions between bands are smeared by 0.1 eV, and their lifetimes, which would smooth peaks and dips, are left out.", "A reflectance is a flat surface's at normal incidence, and the colour is that of its mirror reflection in daylight. They and ε are means over polarisations. The film is free-standing and has that mean ε, and the sunlight is AM1.5G. The sphere is far smaller than the wavelength, and a value for a range is a mean over photon energy. The dip is the lowest clear local minimum from 390 to 750 nm, and its place is only rough.", "r²SCAN misplaces the f levels of La, so the transitions from or to them are unreliable.", "The lowest plasmon is taken as the first energy at which ε₁ rises through zero with an ε₂ under 2, or under 5 if that zero is sharp. The strongest peak of energy loss can lie far higher. Over 8 eV ε₁ often grazes zero, so the plasmon can be many eV wide, and another zero could have counted. Its energy hasn't been tested against measurement."], "values": {"unscreened_plasma_energy_of_free_electrons_eV": 3.23, "least_unscreened_plasma_energy_over_polarisations_eV": 2.34, "polarisation_of_plasmon_and_onset": "along a", "lowest_plasmon_eV": 13.06, "interband_onset_eV": null, "reflectance_percent": {"450 nm": 40, "550 nm": 31, "633 nm": 34, "650 nm": 36}, "permittivity_at_633_nm": {"ε1": 1.8, "ε2": 7.7}, "dip_in_reflectance": {"wavelength_nm": 540, "reflectance_percent": 31}, "interband_ε2": {"0.5 eV": 31, "0.75 eV": 35, "1 eV": 23, "1.25 eV": 19, "1.5 eV": 14, "2 eV": 7.5, "3 eV": 13, "5 eV": 6.6}, "colour_CIELAB": {"L*": 63, "a*": 5, "b*": -9, "C*": 10}, "sunlight_absorbed_by_an_opaque_piece_percent": 52, "daylight_through_a_10_nm_film_percent": 47, "width_of_hyperbolic_range_eV": 0.0, "absorption_of_a_small_sphere_in_water_um2_per_um3": {"400 to 700 nm": 15, "700 to 1350 nm": 9.0}, "mean_interband_ε2_from_800_to_2500_nm": 24}, "structure": {"cell": {"a": 3.993, "b": 4.659, "c": 18.635}, "sites": [["Sr", "4i", 0, 0, 0.1828], ["La", "2b", 0, 0.5, 0.5], ["Si", "4i", 0, 0, 0.3646], ["Si", "4j", 0.5, 0, 0.4364]], "relaxed_in": "r²SCAN", "starting_structure": "a calculated one from the Alexandria database"}, "ground_state": {"method": "r²SCAN", "program": "dft", "energy_above_hull_meV_per_atom": 21, "magnetic_order": "none"}, "notes_on_the_results": {"notes": ["The free electrons' plasma energy is 3.23 eV (4.2 along a, 2.9 along b and 2.3 along c). The plasmon is given for light polarised along a, where the crystal conducts best. That polarisation's ε₁ first rises through zero at 1.92 eV, but with an ε₂ of 7.0 that is too damped to count as a plasmon. The lowest zero that is sharp, or has little loss, is the plasmon at 13.06 eV.", "Up to 8 eV, the mean ε₂ of the transitions between bands has a local peak of 15 at 3.4 eV. For light polarised along a, the ε₂ of the transitions between bands is already over 1 at 0.3 eV, the lowest energy that is looked at, so no onset is given. A clear window, in which it stays under 1 just above the plasmon, is looked for only where the plasmon lies under 5 eV.", "At 633 nm, depending on the polarisation, it reflects 33% along a, 32% along b and 37% along c, a contrast of 5 points.", "Between 0.5 and 5 eV, a small sphere of it in water absorbs with its most prominent peak at 1.84 eV, where its cross-section for each volume is 20 μm² per μm³ and ε is −2.0 + 7.4i for the polarisation that absorbs most. By 5 eV that cross-section has risen further, to 76. The sphere's plasmon needs ε₁ near −3.5 and a small ε₂.", "From 0.44 eV to 1.91 eV, ε₁ is negative for one polarisation and positive for another, and that is the widest of several such stretches. But to count as hyperbolic it has to be larger in size than ε₂ in both, and no such range is 0.05 eV wide. Within that stretch it comes nearest at 0.68 eV, where ε is −22 + 44i along a, −3.1 + 37i along b and 14 + 29i along c."]}, "run_times": {"this_property": ["r²SCAN single point with independent-particle optics (7 atoms, 392 k-points, 196-point k-mesh for the optics, 96 bands, k·p interpolation between the k-points): 68 s on 4 vCPUs (AMD EPYC)."]}}